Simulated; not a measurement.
{"series": "Ions by the loss of Me from SbMeₙ, in the gas", "what_changes": "the number of Me ligands, n", "about": "These values are gathered from the members' own records, and the series may have further members that aren't given here. A pair of members is compared in the methods that have both. The methods disagree on it if two put it in opposite orders, each by more than any stated margin, and it's otherwise too close to tell if one is within that margin. Signs are counted likewise. A percentage is null where the mean size is within the margin. Agreement between methods doesn't show that they're right.", "quantities": [{"quantity": "the threshold at 0 K of dissociative attachment, with the electron on what is lost, in eV", "methods_and_checks": ["A threshold is the least energy that an electron has to bring for the parts at rest, with no barrier or resonance calculated, and a negative one means that the step gives out energy. Single points in PySCF, in a triple-zeta basis with diffuse functions (quadruple zeta for CCSD(T)), on ωB97X-D3(BJ) structures, with a shared spin–orbit shift and, unless the value is vertical, zero-point energy. A member may never have been made. Each ion has the lowest form that any start reached. Other isomers weren't searched for, and may lie lower. Thresholds of attachment aren't checked against measurements."], "members": [{"member": "e⁻ + SbMe → Sb + CH3⁻", "ωB97M-V": 2.07, "PBE0-D3(BJ)": 2.19, "r²SCAN-D4": 2.12, "B2GP-PLYP-D3(BJ)": 2.07, "CCSD(T)": 1.92}, {"member": "e⁻ + SbMe2 → SbMe + CH3⁻", "ωB97M-V": 2.24, "PBE0-D3(BJ)": 2.33, "r²SCAN-D4": 2.23, "B2GP-PLYP-D3(BJ)": 2.26, "CCSD(T)": 2.15}, {"member": "e⁻ + SbMe3 → SbMe2 + CH3⁻", "ωB97M-V": 2.45, "PBE0-D3(BJ)": 2.53, "r²SCAN-D4": 2.42, "B2GP-PLYP-D3(BJ)": 2.49, "CCSD(T)": 2.44}], "agreement": {"margin": 0.05, "all methods": {"on_each_member's_sign": {"agree": 3, "disagree": 0}, "on_each_pair's_order": {"agree": 3, "disagree": 0}}, "PBE0-D3(BJ) against ωB97M-V": {"on_each_member's_sign": {"agree": 3, "disagree": 0}, "on_each_pair's_order": {"agree": 3, "disagree": 0}, "mean_difference": 0.0967, "mean_absolute_difference_as_percent_of_the_mean_size": 4.3, "mean_absolute_difference_in_changes_between_members_as_percent_of_their_mean_size": 10.5}, "r²SCAN-D4 against ωB97M-V": {"on_each_member's_sign": {"agree": 3, "disagree": 0}, "on_each_pair's_order": {"agree": 3, "disagree": 0}, "mean_difference": 0.00333, "mean_absolute_difference_as_percent_of_the_mean_size": 1.3, "mean_absolute_difference_in_changes_between_members_as_percent_of_their_mean_size": 21.1}, "B2GP-PLYP-D3(BJ) against ωB97M-V": {"on_each_member's_sign": {"agree": 3, "disagree": 0}, "on_each_pair's_order": {"agree": 3, "disagree": 0}, "mean_difference": 0.02, "mean_absolute_difference_as_percent_of_the_mean_size": 0.9, "mean_absolute_difference_in_changes_between_members_as_percent_of_their_mean_size": 10.5}, "CCSD(T) against ωB97M-V": {"on_each_member's_sign": {"agree": 3, "disagree": 0}, "on_each_pair's_order": {"agree": 3, "disagree": 0}, "mean_difference": -0.0833, "mean_absolute_difference_as_percent_of_the_mean_size": 3.7, "mean_absolute_difference_in_changes_between_members_as_percent_of_their_mean_size": 36.8}}}, {"quantity": "the threshold at 0 K of dissociative ionisation, in eV", "methods_and_checks": ["A threshold is the least energy that an electron has to bring for the parts at rest, with no barrier or resonance calculated, and a negative one means that the step gives out energy. Single points in PySCF, in a triple-zeta basis with diffuse functions (quadruple zeta for CCSD(T)), on ωB97X-D3(BJ) structures, with a shared spin–orbit shift and, unless the value is vertical, zero-point energy. A member may never have been made. Each ion has the lowest form that any start reached. Other isomers weren't searched for, and may lie lower. The check that follows covers only the members that are marked as within it. On 16 measured thresholds of dissociative ionisation (of halomethanes, three hydrides and three carbonyls), ωB97M-V is off by a mean of 0.25 eV (2.1%), which passes the limit of 3% that was set beforehand, as do its trends."], "members": [{"member": "e⁻ + SbMe → Sb⁺ + CH3 + 2 e⁻", "note": "One determinant may give only part of the spin–orbit lowering of the free Sb⁺, so thresholds that produce it may be too high.", "ωB97M-V": 10.7, "PBE0-D3(BJ)": 10.85, "r²SCAN-D4": 10.86, "B2GP-PLYP-D3(BJ)": 10.63, "CCSD(T)": 10.68}, {"member": "e⁻ + SbMe2 → SbMe⁺ + CH3 + 2 e⁻", "ωB97M-V": 10.17, "PBE0-D3(BJ)": 10.23, "r²SCAN-D4": 10.18, "B2GP-PLYP-D3(BJ)": 10.11, "CCSD(T)": 10.16}, {"member": "e⁻ + SbMe3 → SbMe2⁺ + CH3 + 2 e⁻", "ωB97M-V": 9.98, "PBE0-D3(BJ)": 9.97, "r²SCAN-D4": 9.89, "B2GP-PLYP-D3(BJ)": 9.91, "CCSD(T)": 9.99}], "agreement": {"margin": 0.05, "all methods": {"on_each_member's_sign": {"agree": 3, "disagree": 0}, "on_each_pair's_order": {"agree": 3, "disagree": 0}}, "PBE0-D3(BJ) against ωB97M-V": {"on_each_member's_sign": {"agree": 3, "disagree": 0}, "on_each_pair's_order": {"agree": 3, "disagree": 0}, "mean_difference": 0.0667, "mean_absolute_difference_as_percent_of_the_mean_size": 0.7, "mean_absolute_difference_in_changes_between_members_as_percent_of_their_mean_size": 22.2}, "r²SCAN-D4 against ωB97M-V": {"on_each_member's_sign": {"agree": 3, "disagree": 0}, "on_each_pair's_order": {"agree": 3, "disagree": 0}, "mean_difference": 0.0267, "mean_absolute_difference_as_percent_of_the_mean_size": 0.8, "mean_absolute_difference_in_changes_between_members_as_percent_of_their_mean_size": 34.7}, "B2GP-PLYP-D3(BJ) against ωB97M-V": {"on_each_member's_sign": {"agree": 3, "disagree": 0}, "on_each_pair's_order": {"agree": 3, "disagree": 0}, "mean_difference": -0.0667, "mean_absolute_difference_as_percent_of_the_mean_size": 0.6, "mean_absolute_difference_in_changes_between_members_as_percent_of_their_mean_size": 1.4}, "CCSD(T) against ωB97M-V": {"on_each_member's_sign": {"agree": 3, "disagree": 0}, "on_each_pair's_order": {"agree": 3, "disagree": 0}, "mean_difference": -0.00667, "mean_absolute_difference_as_percent_of_the_mean_size": 0.1, "mean_absolute_difference_in_changes_between_members_as_percent_of_their_mean_size": 4.2}}}, {"quantity": "the threshold at 0 K of dissociative attachment, with the electron on what remains, in eV", "methods_and_checks": ["A threshold is the least energy that an electron has to bring for the parts at rest, with no barrier or resonance calculated, and a negative one means that the step gives out energy. Single points in PySCF, in a triple-zeta basis with diffuse functions (quadruple zeta for CCSD(T)), on ωB97X-D3(BJ) structures, with a shared spin–orbit shift and, unless the value is vertical, zero-point energy. A member may never have been made. Each ion has the lowest form that any start reached. Other isomers weren't searched for, and may lie lower. Thresholds of attachment aren't checked against measurements."], "members": [{"member": "e⁻ + SbMe → Sb⁻ + CH3", "ωB97M-V": 1.05, "PBE0-D3(BJ)": 1.06, "r²SCAN-D4": 0.91, "B2GP-PLYP-D3(BJ)": 1.06, "CCSD(T)": 0.99}, {"member": "e⁻ + SbMe2 → SbMe⁻ + CH3", "ωB97M-V": 1.29, "PBE0-D3(BJ)": 1.29, "r²SCAN-D4": 1.15, "B2GP-PLYP-D3(BJ)": 1.27, "CCSD(T)": 1.21}, {"member": "e⁻ + SbMe3 → SbMe2⁻ + CH3", "ωB97M-V": 1.67, "PBE0-D3(BJ)": 1.68, "r²SCAN-D4": 1.52, "B2GP-PLYP-D3(BJ)": 1.64, "CCSD(T)": 1.6}], "agreement": {"margin": 0.05, "all methods": {"on_each_member's_sign": {"agree": 3, "disagree": 0}, "on_each_pair's_order": {"agree": 3, "disagree": 0}}, "PBE0-D3(BJ) against ωB97M-V": {"on_each_member's_sign": {"agree": 3, "disagree": 0}, "on_each_pair's_order": {"agree": 3, "disagree": 0}, "mean_difference": 0.00667, "mean_absolute_difference_as_percent_of_the_mean_size": 0.5, "mean_absolute_difference_in_changes_between_members_as_percent_of_their_mean_size": 1.6}, "r²SCAN-D4 against ωB97M-V": {"on_each_member's_sign": {"agree": 3, "disagree": 0}, "on_each_pair's_order": {"agree": 3, "disagree": 0}, "mean_difference": -0.143, "mean_absolute_difference_as_percent_of_the_mean_size": 10.7, "mean_absolute_difference_in_changes_between_members_as_percent_of_their_mean_size": 1.6}, "B2GP-PLYP-D3(BJ) against ωB97M-V": {"on_each_member's_sign": {"agree": 3, "disagree": 0}, "on_each_pair's_order": {"agree": 3, "disagree": 0}, "mean_difference": -0.0133, "mean_absolute_difference_as_percent_of_the_mean_size": 1.5, "mean_absolute_difference_in_changes_between_members_as_percent_of_their_mean_size": 6.5}, "CCSD(T) against ωB97M-V": {"on_each_member's_sign": {"agree": 3, "disagree": 0}, "on_each_pair's_order": {"agree": 3, "disagree": 0}, "mean_difference": -0.07, "mean_absolute_difference_as_percent_of_the_mean_size": 5.2, "mean_absolute_difference_in_changes_between_members_as_percent_of_their_mean_size": 3.2}}}]}